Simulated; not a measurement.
{"formula": "EuB6", "space_group": "Pm-3m", "property": "a lanthanide's 4f levels, the gap with them, and whether a valence holds", "method": {"name": "r²SCAN+U on the 4f shell, starting from the crystal as relaxed in r²SCAN", "program": "our DFT code", "settings": {"U": 5, "valence": 2}, "run_in": "r²SCAN+U, with Eu²⁺ and U = 5 eV", "in_general": "The crystal is recalculated, unmoved, with U on the 4f electrons, their spins usually parallel, without spin–orbit coupling or multiplets. Gaps are mostly too narrow: at U = 5 eV, EuO gets 0.3 eV in its measured cell, against 0.9 measured (Steeneken, arXiv:1203.6771), and less if relaxed without U. Trivalent ions' 4f levels lie 1.5 to 2.5 eV too low against anions' states, which widens Ce³⁺'s gaps. Our DFT code or VASP gives the states and their weights on the 4f shell, and our own scripts steer the shell to its valence and read the levels from those weights.", "caveats": ["The U of 5 eV was chosen here among published values, partly by the measured gaps of the lanthanides' sesquioxides, which may have included this crystal.", "With a divalent lanthanide this gap also depends on the program, since VASP's gaps at the same U were 0.3 to 0.7 eV narrower in tests."]}, "notes": ["4f levels: our DFT code calculated the crystal again in r²SCAN+U, with U − J = 5 eV on Eu's 4f electrons, which are in the valence, without spin–orbit coupling and without moving an atom. It started Eu as Eu²⁺, 4f⁷, with all 4f spins parallel."], "values": {"band_gap_with_the_4f_electrons_by_r²SCAN+U_in_eV": 0, "position_of_the_highest_filled_4f_level_by_r²SCAN+U_in_eV": -0.9, "position_of_the_lowest_empty_4f_level_by_r²SCAN+U_in_eV": 9.7, "whether_the_4f_shell_keeps_its_valence_in_r²SCAN+U": true}, "structure": {"cell": {"a": 4.153}, "sites": [["Eu", "1a", 0, 0, 0], ["B", "6f", 0.2016, 0.5, 0.5]], "relaxed_in": "r²SCAN", "starting_structure": "a measured one from the Crystallography Open Database"}, "notes_on_the_results": {"notes": ["The shell keeps that count.", "The highest filled 4f level is centred 0.9 eV below the Fermi level, and the lowest empty one 9.7 eV above the Fermi level.", "Band gap with the 4f electrons: none.", "The spin moment on Eu is 6.88 μB, and the net spin moment 6.98 μB per formula unit."]}, "run_times": {"this_calculation": ["Our DFT code, r²SCAN+U ground state (7 atoms, 256 k-points, spin-polarised): 4 s on 16 vCPUs (AMD EPYC)."]}}